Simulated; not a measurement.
{"film": "amorphous Ga–Zn oxide (Ga:Zn = 2:1)", "defect": "one added H", "method": "Plane-wave PAW DFT in VASP 6.6.1, with the potentials In_d, Ga_d_GW, Zn, O and H, at 450 eV, in a periodic amorphous cell of about 72 metal atoms, made self-consistent at the one k-point (¼, ¼, ¼). Each run begins with a rough one in PBEsol, which in a charged cell gives a BRMIX warning, as it starts from neutral atoms. Every run is a single point at a structure that r²SCAN relaxed in our DFT code, in a cell that a learned potential had quenched. A defect's structure is a minimum from a search about one site. It needn't be the lowest there, nor its charge the stable one. The cell has one defect for about 100 O, and a uniform background cancels any charge. Its O are matched to the perfect film's by the least movement, which also names any vacant site, and a distance from the defect is from the nearest of that site and its H. r²SCAN and LAK are meta-GGAs, and HSE06 is a screened hybrid. A shift is a core electron's binding energy, as XPS sees it, less its element's mean in the perfect cell. An initial-state shift has no hole, and is that of the depth of r²SCAN's 1s level, for the metals too. A shift with the hole comes from the cost in total energy of taking an electron from one atom's O 1s, In 3d, Ga 2p or Zn 2p shell and out of the cell, while the valence electrons relax, without spin, and the atoms and the other core electrons are held. That cost less the 1s level's depth is set against its mean over eight O, or two atoms of that metal, drawn at random from the perfect cell, and the difference is added to the initial-state shift. A defect's cell is aligned with the perfect one on the levels of the half of the atoms that lie furthest from the defect. The atoms described are any hydroxyl's O, the nearest metal to any H on metal and, where electrons are trapped, the nearby metal or pair of metals whose spheres gain most s electrons in r²SCAN. Beside an H, those must also match the metals that hold the electrons in our DFT code. If that leaves no O or no metal, the most changed one is added, which is that within 4 Å whose 1s level the defect moves most, up or down. In, Ga and Zn count as bonded to O within 2.65, 2.35 and 2.5 Å, and to H within 2.45, 2.2 and 2.25, and H to O within 1.3.", "film's_making": "The film is modelled by 8 cubic, periodic and stoichiometric cells of 168 atoms, with no surface and no hydrogen of their own. A learned potential cooled each from a melt, at 10 K/ps from 1,900 to 700 K, at no pressure. r²SCAN relaxed the cells to zero pressure, though a cube keeps a shear stress of about 1 GPa, and aged them: it put a vacancy (neutral, and +2) or a proton at each O, or a hydride beside each metal atom, relaxed, undid that and relaxed again, and kept any form that was over 0.04 eV lower with no O–O or metal–metal bond. A wider search can still find lower ones. A sputtered or ALD film isn't made so, and its structure may differ.", "known_errors": "An initial-state shift can have the wrong sign beside a defect: in our first 450 or so defects, r²SCAN's hole added 0.4 to 1.0 eV at a hydroxyl, and took 0.3 to 1.0 eV from a metal with trapped electrons, 0.2 ± 0.1 from a hydride's metal and 0.1 ± 0.2 from an O beside a vacancy. Beside a charged defect that was alone, with no free carriers, the shifts would be roughly 0.2 eV higher for each positive charge and lower for each negative one, which can be 100% of them, and that isn't added. The few drawn atoms leave the zero of the shifts with a hole unsure by about 0.04 eV, or 8% of a shift of 0.5 eV. In five defects' cells, a cutoff of 600 eV or four k-points moved r²SCAN's shifts by at most 0.01 eV, or 2% of their mean size. Between gases, such shifts were within about 5% of those of PySCF with all electrons, though each metal had only two or three gases. No larger cell was tried, and no second code has repeated a film.", "lab_check": "Against hydroxyls' measured O 1s shifts in eight crystalline hydroxides and oxyhydroxides, r²SCAN's were 14% (0.16 eV) off on average, mostly too small, which passes our bar of 25%. LAK's and HSE06's were 12% off. In amorphous InGaZnO₄, ZnGa₂O₄ and ZnAl₂O₄, seven separations of O 1s from a metal's line, less the same in that metal's own oxide, were 92% (0.23 eV) off in r²SCAN, which misses that bar, though the sources themselves scatter by 0.1 to 0.3 eV. The shifts of metal–metal bonds in GaSe and InSe had the right sign and were 33% too small, but are too few for a test. No shift at a vacancy or a hydride was checked.", "series": "XPS shifts: added H atoms in amorphous Ga–Zn oxide (Ga:Zn = 2:1)", "cell": {"name": "cell 6, site 79", "atoms_with_no_defect": "Ga48 Zn24 O96", "side_Å": 12.84, "film's_density_g/cm³": 5.08}, "charge": "−1", "hydrogen_is": "a hydroxyl", "atoms_within_4_Å_of_the_defect_or_described_below,_by_their_numbers_in_this_cell,_xyz_in_Å": "H 168: 0.00 0.00 0.00; O 95: 0.45 0.73 0.47; O 157: -0.38 -1.59 -1.17; O 91: 1.86 0.13 -1.64; Ga 40: 1.52 1.78 -0.84; Zn 53: 1.56 -1.71 -1.14; Ga 35: -0.74 2.41 1.04; Zn 52: 1.05 0.39 2.51; O 136: -2.27 1.45 0.69; Zn 71: -1.24 -2.61 0.23; Ga 6: -1.20 -0.80 -2.59; O 121: -1.48 0.99 -2.37; O 132: -0.76 -0.15 2.96; O 86: 2.36 -1.93 0.61; O 79: 0.12 3.11 -0.53; Ga 44: -1.77 -1.61 2.33; O 129: 0.54 2.34 2.36; Zn 49: -2.88 1.62 -1.17; O 122: 2.81 2.34 0.38", "about_this_form": ["Its H is bonded as at charge +1, and metals nearby trap the two further electrons. Except in Ga-rich films with no In, such forms nearly always lie over their site's form at +1 in HSE06, even with the Fermi level at the conduction edge.", "The film doesn't go back once this defect is undone, so its changes include a lasting rearrangement."], "atoms": [{"line": "O 1s of atom 95", "is": "a hydroxyl's O", "neighbours_(and_how_many_O_each_metal_has)": "Ga at 2.00 Å (5 O), Ga at 2.14 Å (5 O), Zn at 2.15 Å (4 O); H at 0.976 Å", "from_the_defect_Å": 0.98, "in_the_perfect_film": "Ga at 1.82 Å (4 O), Zn at 1.90 Å (3 O), Ga at 1.93 Å (5 O)", "moved_from_there_Å": 3.67, "initial-state_shift_in_r²SCAN_eV": -0.04, "of_which_the_change_from_the_perfect_film_eV": 0.47, "shift_with_the_hole_eV": {"r²SCAN": 0.48, "LAK": 0.57, "HSE06": 0.44}}, {"line": "Ga 2p of atom 44", "is": "a metal with a share of the trapped electrons", "neighbours": "O at 1.88, 1.89 and 2.01 Å; nearest metal Zn at 2.39 Å", "from_the_defect_Å": 3.34, "in_the_perfect_film": "O at 1.82, 1.83, 1.84 and 1.87 Å; nearest metal Ga at 2.81 Å", "moved_from_there_Å": 0.53, "s_electrons_gained_in_r²SCAN": 0.13, "initial-state_shift_in_r²SCAN_eV": -0.42, "of_which_the_change_from_the_perfect_film_eV": 0.05, "shift_with_the_hole_eV": {"r²SCAN": -0.83, "LAK": -0.87, "HSE06": -0.92}}, {"line": "Zn 2p of atom 71", "is": "a metal with a share of the trapped electrons", "neighbours": "O at 1.91, 1.93 and 2.45 Å; nearest metal Ga at 2.39 Å", "from_the_defect_Å": 2.9, "in_the_perfect_film": "O at 1.83, 1.84 and 1.90 Å; nearest metal Zn at 2.98 Å", "moved_from_there_Å": 0.58, "s_electrons_gained_in_r²SCAN": 0.05, "initial-state_shift_in_r²SCAN_eV": 0.35, "of_which_the_change_from_the_perfect_film_eV": 0.49, "shift_with_the_hole_eV": {"r²SCAN": -0.26, "LAK": -0.31, "HSE06": -0.34}}], "other_atoms_within_4_Å": {"columns": "the atom (and its neighbours), its distance from the defect in Å, its initial-state shift in r²SCAN, and the change in that from the perfect film, in eV", "rows": ["O 157 (GaZn2) 2.01 -0.45 -0.03", "O 91 (Ga2Zn) 2.48 -0.64 -0.49", "Ga 40 (5 O, was 4 O) 2.49 -0.06 -0.48", "Zn 53 (4 O) 2.58 -0.49 -0.07", "Ga 35 (5 O, was 4 O) 2.72 -0.04 -0.34", "Zn 52 (4 O) 2.75 0.04 -0.21", "O 136 (Ga2Zn) 2.78 -0.22 -0.32", "Ga 6 (4 O) 2.96 -0.22 0.04", "O 121 (GaZn2) 2.96 -0.44 -0.01", "O 132 (Ga2Zn) 3.06 -0.73 -0.24", "O 86 (Ga2Zn) 3.11 -0.32 0.06", "O 79 (Ga3) 3.16 0.31 -0.49", "O 129 (Ga2Zn) 3.37 -0.53 -0.35", "Zn 49 (4 O) 3.50 -0.29 -0.04", "O 122 (Ga2Zn) 3.68 -0.07 -0.17"]}, "initial-state_shifts_in_r²SCAN_of_the_cell's_95_O_other_than_a_hydroxyl's": {"mean_change_from_the_perfect_film_of_the_9_within_4_Å_eV": -0.23, "greatest_eV": {"here": 0.93, "at_the_same_sites_in_the_perfect_film": 0.83}, "number_over_+0.8_eV": {"here": 2, "at_the_same_sites_in_the_perfect_film": 2}}, "rough_addition_to_the_shifts_beside_the_defect_if_it_were_alone,_with_no_background_or_free_carriers,_as_a_point_charge_in_the_film's_calculated_static_permittivity_eV": -0.26, "mean_seconds_for_one_hole_on_16_vCPUs,_with_the_last_two_starting_from_r²SCAN's_orbitals": {"the start in PBEsol": 221, "r²SCAN": 256, "LAK": 308, "HSE06": 2427}, "run_times": ["r²SCAN ground state, with core levels and field gradients, in VASP, 2 runs (168 to 169 atoms): 411 to 508 s each on 16 vCPUs (AMD EPYC, Intel Xeon).", "single points with a core hole in r²SCAN, then LAK, then HSE06, in VASP, 3 runs (169 atoms): 2,739 to 3,535 s each on 16 vCPUs (AMD EPYC).", "LAK ground state, with core levels and field gradients, in VASP (169 atoms): 818 s on 16 vCPUs (Intel Xeon).", "HSE06 ground state, with core levels and field gradients, in VASP (169 atoms): 2,670 s on 16 vCPUs (AMD EPYC)."]}